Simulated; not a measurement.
{"formula": "Ni0.75Fe0.25WO4", "space_group": "P2/c", "property": "random alloy", "of": {"alloy": "Ni1-xFexWO4", "x": 0.25}, "method": {"name": "r²SCAN+U (U = 2.5 eV on Fe, 2.4 eV on Ni and 3 eV on W) on a special quasirandom cell of 96 atoms, at 0 K and without the entropy of mixing; the gap is HSE06's without spin–orbit coupling, from that cell's highest filled level to its lowest empty one", "program": "The DFT code, and icet 4.0 for the arrangement", "known_error": "In our tests on 44 magnetic insulators of 3d metals, HSE06 missed the measured gap, mostly an edge of absorption, by 0.7 eV on average, and was usually too wide."}, "notes": ["Those differ slightly, which adds to the error of any difference between the runs, and can by itself fail a check.", "The gap is that of one small arrangement, whose outermost levels may lie on a few atoms, so it can differ in a larger cell.", "In our tests two codes' mixing energies differed by up to 1.3 meV per atom, which here would be 0.04 eV in the interaction parameter.", "r²SCAN+U can choose the wrong magnetic order for an end member, or give one to a crystal that really has none.", "The cell holds only 4 Fe atoms, so it is a rough stand-in for a random alloy.", "The distances are means over each shared site's 6 nearest atoms.", "The formation energy is relative to Fe's fitted energy, Ni's fitted energy, W's fitted energy and O₂'s fitted energy."], "structure": {"cell": {"a": 4.641, "b": 5.687, "c": 4.931, "beta": 89.94}, "sites": [[{"Ni": 0.75, "Fe": 0.25}, "2e", 0, 0.1612, 0.25], ["W", "2f", 0.5, 0.6801, 0.25], ["O", "4g", 0.2431, 0.1231, 0.5988], ["O", "4g", 0.2823, 0.3926, 0.0674]], "relaxed_in": "r²SCAN+U", "starting_structure": "one between the relaxed NiWO4 and FeWO4, both begun in the structure of NiWO4, which is a measured one from the Crystallography Open Database"}, "values": {"band_gap_eV": 2.05, "mixing_energy_meV_per_atom": 1.3, "interaction_parameter_eV_per_shared_site": 0.041, "formation_energy_eV_per_atom": -1.964, "net_spin_moment_μB_per_atom": 0.0, "mean_sizes_of_spin_moments_in_atomic_spheres_μB": {"Fe": 3.42, "Ni": 1.71}, "density_g_per_cm3": 7.81, "volume_Å3_per_atom": 10.84, "volume_above_vegards_law_percent": -0.1, "mean_nearest_neighbour_distances_Å": {"Ni–O": 2.07, "Fe–O": 2.11}}, "ground_state": {"method": "r²SCAN+U", "program": "dft", "energy_above_hull_meV_per_atom": 1}, "notes_on_the_results": {"notes": ["The cell's spins were started in the antiferromagnetic order that was found for NiWO4, with its ions' orbitals filled as in the end members. No other start was tried, so a lower state may exist, and a real alloy's spins may be disordered. The mixing energy is taken from each end member's own lowest state, which for FeWO4 is antiferromagnetic.", "The structure is the supercell's average, in NiWO4's symmetry, and the atoms lie up to 0.07 Å from its sites. A learned potential took the relaxation's first steps, and DFT finished it."]}, "run_times": {"this_property": ["r²SCAN+U single point, 32 runs: from 8 s (12 atoms, 72 k-points, light settings) to 84 s (24 atoms, 150 k-points, spin-polarised) on 4 vCPUs, summing to 11 min.", "r²SCAN+U single point, 13 runs (spin-polarised): from 7 s (24 atoms, 36 k-points, light settings) to 34 s (24 atoms, 150 k-points) on 16 vCPUs (AMD EPYC), summing to 2.7 min.", "r²SCAN+U single point (96 atoms, 4×4×4 k-mesh, spin-polarised): 12 min on 32 vCPUs (AMD EPYC).", "r²SCAN+U relaxation (12 atoms, 72 k-points, spin-polarised, 7 steps): 41 s on 4 vCPUs (Intel Xeon Platinum 8488C).", "r²SCAN+U relaxation, 2 runs (spin-polarised): 14 s (12 atoms, 72 k-points, 8 steps) and 14 min (96 atoms, 12 k-points, 7 steps) on 16 vCPUs (AMD EPYC).", "r²SCAN+U single point with band energies, 3 runs (24 atoms, spin-polarised): from 61 s (150 k-points, bands at 26 k-points) to 69 s (24 k-points, bands at 15 k-points) on 4 vCPUs, summing to 3.3 min.", "r²SCAN+U single point with band energies, 2 runs (24 atoms, 150 k-points, spin-polarised): 44 s (bands at 95 k-points) and 45 s (bands at 38 k-points) on 16 vCPUs (AMD EPYC).", "r²SCAN+U single point with band energies, 2 runs (96 atoms, 4×4×4 k-mesh, spin-polarised): 9.8 min (bands at 17 k-points) and 14 min (bands at 36 k-points) on 32 vCPUs (AMD EPYC).", "r²SCAN+U+SOC single point with band energies (24 atoms, 24 k-points, bands at 15 k-points): 99 s on 16 vCPUs (AMD EPYC).", "The learned potential PET-OMat, first guess at the structure, which DFT may not use (12 atoms): 9 s on 4 vCPUs (AMD EPYC).", "r²SCAN+U search for the lowest filling of the orbitals, 2 runs (spin-polarised, light settings): 19 s (24 atoms, 12 k-points) and 54 s (12 atoms, 3×3×3 k-mesh) on 4 vCPUs (AMD EPYC).", "The learned potential PET-OMat, relaxations of the shaken end members, with the choice of their supercell (96 atoms): 53 s on 4 vCPUs (AMD EPYC).", "icet and the learned potential PET-OMat, search for a special quasirandom structure, and its relaxation to start DFT from (96 atoms): 30 s on 4 vCPUs (Intel Xeon).", "HSE06 single point with band energies (96 atoms, 8 k-points, bands at 2 k-points, spin-polarised): 13 min on 32 vCPUs (AMD EPYC).", "PBEsol+U single point (96 atoms, 8 k-points, spin-polarised): 2.6 min on 16 vCPUs (AMD EPYC).", "PBEsol+U search for the lowest filling of the orbitals, with its SCF unconverged (96 atoms, 8 k-points, spin-polarised, light settings): 12 min on 16 vCPUs (AMD EPYC).", "HSE06 single point with band energies (96 atoms, 8 k-points, bands at 2 k-points, spin-polarised): 2.8 h on 32 vCPUs (AMD EPYC).", "Together these used 126 vCPU-hours.", "Of these, the runs added for a random alloy's supercell (methods run: r²SCAN+U, a learned potential, HSE06, PBEsol+U) used 125 vCPU-hours.", "A calculation may also rest on runs that weren't added for it.", "Its runs, timed or not, include those on its pure end members."]}}